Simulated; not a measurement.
{"formula": "Sc3Mg2Zr", "space_group": "P4/mmm", "property": "orbital make-up of the electronic states", "method": {"name": "r²SCAN, with Löwdin's projections of the states", "program": "our DFT code", "known_error": "In our tests on 61 crystals, our DFT code and VASP agreed within 0.05 eV on a centre and 1 point on a share nine times in ten, but another choice of orbitals often changes a share by 10 to 60% of itself, and typically moves a centre by 0.1 eV, or by 0.3 for an early metal's d and 0.7 for a metal's p."}, "notes": ["Our DFT code projects the states on free atoms' orbitals, made orthogonal by Löwdin's method, and our own script averages over energy, so counts and shares are approximate.", "A shell's centre is the mean energy of the middle 80% of its filled states, over all its element's atoms, and its marks are the means around their 10% and 90% points. Its count includes its share of the bonds, so a formally empty shell has one too.", "Energies are from the Fermi level, and states are counted down to −17 eV. A shell may have gaps between its marks, so its centre is a mean and needn't be a level. Weight in a distant band can pull a mark far out, and the centre too.", "Densities of states are of both spins, and are converged to about 5%, except beside narrow peaks and in dips. Those at the Fermi level are averaged over about 0.1 eV, so beside a steep edge they take in its tail.", "The rest of the states lies in shells that aren't named, such as most elements' outer s, or in no orbital, as between the atoms. Most metals' empty p shells aren't projected on, so their neighbours' counts and shares take in part of that weight.", "The d shell of Sc is wide enough to take in part of the neighbours' states, so its weight in the filled states and at the Fermi level can be too high."], "values": {"filled_shells": {"Sc 3d": {"electrons_per_atom": 1.9, "centre_eV": -0.99, "lower_mark_eV": -2.4, "upper_mark_eV": -0.2}, "Zr 4d": {"electrons_per_atom": 3.3, "centre_eV": -1.11, "lower_mark_eV": -2.2, "upper_mark_eV": -0.3}}, "states_at_the_fermi_level_per_eV_per_atom": 0.82, "mean_states_per_eV_per_atom_in_ranges_from_the_fermi_level": {"−1.5 to 0 eV": 0.98, "−0.3 to 0 eV": 0.92, "0 to 0.3 eV": 1.01, "0 to 1.5 eV": 1.15}, "shares_at_the_fermi_level_percent": {"Sc 3d": 62, "Zr 4d": 19, "the rest": 19}, "states_at_the_fermi_level_per_eV_per_atom_of_its_element": {"Sc 3d": 1.02, "Zr 4d": 0.93}}, "structure": {"cell": {"a": 3.28, "c": 13.208}, "sites": [["Sc", "1a", 0, 0, 0], ["Sc", "2g", 0, 0, 0.3356], ["Mg", "2h", 0.5, 0.5, 0.1648], ["Zr", "1d", 0.5, 0.5, 0.5]], "relaxed_in": "r²SCAN", "starting_structure": "a calculated one from the Alexandria database"}, "ground_state": {"method": "r²SCAN", "program": "our DFT code", "energy_above_hull_meV_per_atom": 10, "magnetic_order": "none"}, "notes_on_the_results": {"notes": ["Within 1.5 eV of the Fermi level the density of states, per eV and atom and averaged over about 0.1 eV, is highest (2.38) at the upper end of that range. Within 1.5 eV of the Fermi level it is lowest (0.57) at the lower end of that range."]}, "run_times": {"this_property": ["Our DFT code, r²SCAN single point with density of states (6 atoms, 363 k-points, 2,000-point k-mesh for the density of states): 23 s on 4 vCPUs (AMD EPYC)."]}}